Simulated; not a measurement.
{"formula": "K5BaZrAs4", "space_group": "Cc", "property": "relaxed structure and formation energy", "method": {"name": "r²SCAN+rVV10", "program": "dft", "known_error": "On compounds with a large volume per atom in our tests, it missed measured formation enthalpies by 0.06 eV per atom and volumes by 1.7% on average. Its competing phases and elements may have used any of our builds. Put on one zero, their energies agreed within 0.13 meV per atom in nine of ten, but about one magnetic run in fifty ended in another state."}, "notes": ["A learned potential took the relaxation's first steps, and DFT finished it. No distortion of lower symmetry was looked for, except any that an order of spins or orbitals brings, so the crystal may be unstable against one.", "The hull is built from a list of measured and predicted phases of these elements, in the same method. Most of those were relaxed by a learned potential and then loosely by DFT, which in a few left the potential's cell as it was.", "In our tests the cohesive energies of 22 transition metals missed by 0.4 eV per atom on average, and a compound carries its elements' errors in proportion.", "The states at the Fermi level are averaged over about 0.1 eV.", "A label such as K1 counts that element's sites, in the structure's order.", "Our list of phases has no other structure of this formula, so none was compared."], "caution": "Some of these results are doubtful; see the notes after them.", "structure": {"cell": {"a": 10.512, "b": 18.226, "c": 8.114, "beta": 91.23}, "sites": [["K", "4a", 0, 0.031, 0], ["K", "4a", 0.0028, 0.3634, 0.3211], ["K", "4a", 0.2202, 0.4302, 0.7936], ["K", "4a", 0.2877, 0.0684, 0.3354], ["K", "4a", 0.2931, 0.2641, 0.4971], ["Ba", "4a", 0.2035, 0.2345, 0.0013], ["Zr", "4a", 0.0029, 0.1658, 0.606], ["As", "4a", -0.0037, 0.3018, 0.7116], ["As", "4a", 0.0041, 0.1731, 0.286], ["As", "4a", 0.2052, 0.101, 0.7242], ["As", "4a", 0.292, 0.3981, 0.1921]], "relaxed_in": "r²SCAN+rVV10", "before_relaxation": {"source": "a guess, made by putting other elements into another crystal's structure, and relaxing or resizing it with learned potentials", "space_group": "Cc", "cell": {"a": 10.556, "b": 18.361, "c": 8.158, "beta": 91.63}, "sites": [["K", "4a", 0, 0.0304, 0], ["K", "4a", 0.0083, 0.3603, 0.3272], ["K", "4a", 0.2259, 0.4304, 0.7994], ["K", "4a", 0.29, 0.069, 0.3428], ["K", "4a", 0.2987, 0.2658, 0.5026], ["Ba", "4a", 0.2044, 0.2347, 0.0091], ["Zr", "4a", 0.0074, 0.1663, 0.6099], ["As", "4a", 0.0012, 0.3015, 0.72], ["As", "4a", 0.012, 0.1711, 0.2896], ["As", "4a", 0.2089, 0.1022, 0.7345], ["As", "4a", 0.2965, 0.3969, 0.1965]]}}, "values": {"formation_energy_eV_per_atom": -0.823, "energy_above_hull_meV_per_atom": 23, "cohesive_energy_eV_per_atom": 3.1, "band_gap_eV": 0.0, "states_at_fermi_level_per_eV_per_atom": 0.68, "unenhanced_sommerfeld_coefficient_mJ_per_K2_per_mol_of_atoms": 1.6, "density_g_per_cm3": 3.09, "volume_Å3_per_atom": 35.32, "magnetic_order": "ferromagnetic", "kind_of_order_is_decided_in_this_method": false, "net_moment_μB_per_formula_unit": 0.99, "dimensions_of_bonding": 3, "is_polar": true, "nearest_neighbours_Å": {"Zr–As": 2.6, "K–As": 3.28, "Ba–As": 3.31}, "neighbours": {"K1": "6 As at 3.39 to 4.11 Å, 2 Zr at 3.69 and 4.03 Å and 4 K at 3.79 to 4.08 Å [KAs₆ octahedron, uneven bonds, angles 66 to 102°]", "K2": "4 As at 3.28 to 3.48 Å [KAs₄, with angles of 75 to 140°]", "K3 and K4": "4 As at 3.33 to 3.56 Å [KAs₄, with angles of 76 to 140°]", "K5": "6 As at 3.39 to 3.83 Å, 1 Zr at 3.66 Å and 2 K at 3.80 Å [KAs₆ octahedron, uneven bonds, angles 68 to 104°]", "Ba": "6 As (5 at 3.31 to 3.55 and 1 at 4.01 Å), 2 Zr at 3.72 and 4.00 Å and 2 K at 3.93 and 3.95 Å [BaAs₆ octahedron, uneven bonds, angles 67 to 104°]", "Zr": "4 As (2 at 2.60, 1 at 2.61 and 1 at 2.62 Å) [ZrAs₄ tetrahedron, angles 106 to 113°]", "As1": "1 Zr at 2.62 Å, 5 K at 3.36 to 3.67 Å and 2 Ba at 3.40 and 3.55 Å", "As2": "1 Zr at 2.60 Å, 2 Ba at 3.34 and 4.01 Å and 7 K at 3.39 to 4.11 Å", "As3 and As4": "1 Zr at 2.60 to 2.61 Å, 6 K at 3.28 to 3.68 Å and 1 Ba at 3.31 to 3.48 Å"}, "lowest_mixture_of_other_formulas": [{"formula": "K8ZrAs4", "space_group": "Fd-3m", "share_of_atoms": 0.657, "formation_energy_eV_per_atom": -0.685, "structure_is_by_analogy": true}, {"formula": "BaZrAs2", "space_group": "R-3m", "share_of_atoms": 0.162, "formation_energy_eV_per_atom": -1.345, "structure_is_from": "Alexandria"}, {"formula": "Ba5As4", "space_group": "Cmce", "share_of_atoms": 0.091, "formation_energy_eV_per_atom": -1.375, "structure_is_by_analogy": true}, {"formula": "K5As4", "space_group": "C2/m", "share_of_atoms": 0.091, "formation_energy_eV_per_atom": -0.586, "structure_is_from": "the Materials Project"}], "energy_above_that_mixture_meV_per_atom": 23}, "notes_on_the_results": {"notes": ["Through its 6 As, Ba shares a face with 1 Zr, an edge with 1 Zr, and corners with 4 Ba (Ba–As–Ba 132 to 143°) and 1 Zr. Through its 4 As, Zr shares a face with 1 Ba, an edge with 1 Ba, and a corner with 1 Ba. That count leaves out K.", "The formation energy is relative to bcc K, bcc Ba, ω-Zr (lower in r²SCAN+rVV10 than its usual form) and grey As.", "The relaxed crystal is itself among the listed phases, one built by analogy with a form of K₅BaNbAs₄.", "The magnetic order is undecided, since a rougher run with opposed spins, which are slight within the atomic spheres, ended near or below parallel spins and wasn't followed up. DFT often gives a metal weak moments that the real one lacks, so this one's may not be real.", "Its Fermi level lies about 0.1 eV below a gap of about 1.5 eV, with 2 holes between them for every 22 atoms."]}, "run_times": {"relaxation_and_ground_state": ["The learned potential PET-MAD, first guess at the structure, which DFT may not use (22 atoms): 12 s on 4 vCPUs (AMD EPYC).", "r²SCAN+rVV10 single point, 12 runs: from 17 s (22 atoms, 48 k-points, light settings) to 2.2 min (44 atoms, 24 k-points, spin-polarised, light settings) on 16 vCPUs (Intel Xeon), summing to 13 min.", "r²SCAN+rVV10 relaxation, 5 runs (22 atoms): from 70 s (48 k-points, 5 steps) to 3.4 min (48 k-points, spin-polarised, 6 steps) on 16 vCPUs (Intel Xeon), summing to 10 min.", "r²SCAN+rVV10 single point with band energies, 2 runs (22 atoms, 120 k-points, spin-polarised): 2.9 min (bands at 5 k-points) and 5.5 min (bands at 110 k-points) on 16 vCPUs (Intel Xeon).", "Together these used 8.5 vCPU-hours."]}}